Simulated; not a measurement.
{"formula": "LaPt2Sb2", "space_group": "P4/nmm", "property": "electric field gradients and quadrupole couplings", "method": {"name": "r²SCAN", "program": "dft", "known_error": "These runs use's own PAW data, which differ from the ground state's."}, "notes": ["The gradients are for atoms at rest. Vzz is the tensor's principal value of largest size. A coupling is the size of eQVzz/h, for the isotope's tabulated quadrupole moment Q (Stone, IAEA, INDC(NDS)-0833, 2021). A site's number counts its element's sites in the structure's order.", "Spin–orbit coupling is left out, which can move the gradients at and beside Pt and Sb. In our tests it moved some heavy elements' by next to nothing, and Bi's in Bi₂Se₃ by over half."], "caution": "Some of these results are doubtful; see the notes after them.", "structure": {"origin_choice": 2, "cell": {"a": 4.72, "c": 10.341}, "sites": [["La", "2c", 0.25, 0.25, 0.2374], ["Pt", "2a", 0.75, 0.25, 0], ["Pt", "2c", 0.25, 0.25, 0.6221], ["Sb", "2b", 0.75, 0.25, 0.5], ["Sb", "2c", 0.25, 0.25, 0.8739]], "relaxed_in": "r²SCAN", "starting_structure": "a calculated one from the Alexandria database"}, "values": {"sites": {"La": {"Vzz_1e21_V_per_m2": -0.13, "asymmetry": 0.0, "isotope": "139La", "quadrupole_coupling_size_MHz": 0.642, "highest_NQR_line_MHz": 0.138}, "Pt1": {"Vzz_1e21_V_per_m2": -11.5, "asymmetry": 0.0, "Vzz_axis": "along c"}, "Pt2": {"Vzz_1e21_V_per_m2": -4.69, "asymmetry": 0.0, "Vzz_axis": "along c (towards a neighbouring Sb)"}, "Sb1": {"Vzz_1e21_V_per_m2": -13.3, "asymmetry": 0.0, "isotope": "121Sb", "quadrupole_coupling_size_MHz": 175, "highest_NQR_line_MHz": 52.4}, "Sb2": {"Vzz_1e21_V_per_m2": -1.06, "asymmetry": 0.0, "isotope": "121Sb", "quadrupole_coupling_size_MHz": 14.0, "highest_NQR_line_MHz": 4.19}}}, "ground_state": {"method": "r²SCAN", "program": "dft", "energy_above_hull_meV_per_atom": 23, "magnetic_order": "none"}, "notes_on_the_results": {"notes": ["By Löwdin's projections in the DFT code, Pt1's d orbitals hold 9.13 electrons, and dxy + dx²−y² − (dxz + dyz)/2 − dz² is +0.04, with z along the axis of Vzz; Pt2's d orbitals hold 9.07 electrons, and dxy + dx²−y² − (dxz + dyz)/2 − dz² is −0.01, with z along the axis of Vzz. These counts move charge from anions to cations, so they compare only between sites with like neighbours, and to about 0.03 electron. A positive imbalance makes Vzz more positive, but uneven p orbitals, which aren't counted, often outweigh it.", "The gradient at Pt1 and Pt2 is what is left of large parts that cancel.", "At La, Sb1 and Sb2, a coarser mesh of k-points may change the gradient by up to a quarter, or by 0.04 × 10²¹ V/m² where it is small.", "We haven't compared a gradient at Pt1 and Pt2 with measurement, so the known error doesn't cover it.", "The remaining notes are on the crystal's structure and ground state.", "Another structure of this formula, one built by analogy with a form of LaPt₂Ge₂, in space group P2_1/m, lies 15 meV per atom below the crystal."]}, "run_times": {"this_property": ["r²SCAN single point with electric field gradients (10 atoms, 1,690 k-points): 62 s on 4 vCPUs (Intel Xeon).", "r²SCAN single point with electric field gradients on a coarser k-mesh as a check (10 atoms, 784 k-points): 1.7 min on 4 vCPUs (Intel Xeon).", "r²SCAN single point (10 atoms, 384 k-points): 23 s on 4 vCPUs (AMD EPYC).", "Together these used 13 vCPU-minutes."]}}